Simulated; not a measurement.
{"formula": "MnCu5Au2", "space_group": "I4/mmm", "property": "magnetic ground state among collinear orders", "method": {"name": "r²SCAN", "program": "dft", "known_error": "On metals of V to Ni other than oxides and halides in our tests, it told rightly whether a magnet has a net moment or is an antiferromagnet in 82 of 96, made strong magnets' net moments 14% too large on average, and gave moments to 13 of 22 that have no magnetic order. Its competing phases and elements may have used any of our builds. Put on one zero, their energies agreed within 0.13 meV per atom in nine of ten, but about one magnetic run in fifty ended in another state."}, "notes": ["The moments are spins alone, and a site's is that within a sphere whose radius is about 0.4 of its atom's shortest bond.", "A label such as Cu2 counts that element's sites, in the structure's order.", "The values with spin–orbit coupling rest on a further run, with no atom moved and the spins started along c. All the others leave it out.", "Plain r²SCAN's moments in the antiferromagnetic metals that we tested were about right where the measured ones are large, but 1 to 2 μB too high where those are about 2 μB or less. Plain r²SCAN also gives moments, small or large, to many metals that have no magnetic order."], "caution": "Some of these results are doubtful; see the notes after them.", "structure": {"cell": {"a": 4.372, "c": 11.273}, "sites": [["Mn", "2a", 0, 0, 0], ["Cu", "2b", 0, 0, 0.5], ["Cu", "8g", 0, 0.5, 0.1155], ["Au", "4e", 0, 0, 0.2501]], "relaxed_in": "r²SCAN", "starting_structure": "a calculated one from the Alexandria database"}, "values": {"magnetic_order": "antiferromagnetic", "kind_of_order_is_decided_in_this_method": true, "net_moment_μB_per_formula_unit": 0.0, "site_moments_μB": {"Mn": [3.91, -3.91], "Cu2": [0.04, -0.04]}, "with_spin_orbit": {"sizes_of_spin_moments_μB": {"Mn": 3.91}}, "without_it_on_the_same_k_points": {"sizes_of_spin_moments_μB": {"Mn": 3.92}}, "list_of_orders": [{"order": "the ground state's order (spins opposed in none of the Mn–Mn pairs at 4.40 Å and all at 6.39 Å)", "energy_meV_per_magnetic_atom": -23}, {"order": "spins opposed in half of the Mn–Mn pairs at 4.40 Å and half at 6.39 Å", "energy_meV_per_magnetic_atom": -12.6}, {"order": "parallel spins", "energy_meV_per_magnetic_atom": 0}, {"order": "spins opposed in all of the Mn–Mn pairs at 4.40 Å and half at 6.39 Å", "energy_meV_per_magnetic_atom": 37}]}, "ground_state": {"method": "r²SCAN", "program": "dft", "energy_above_hull_meV_per_atom": 88}, "notes_on_the_results": {"notes": ["By their coarse meshes of k-points, the list's energies can be several meV off.", "Spins are parallel out to 6.18 Å, and opposed in all of the Mn–Mn pairs at 6.43 Å and in none at 8.74 Å. The spins form alternating (001) layers, 5.6 Å apart.", "This is the lowest state found from four collinear starts. The list's distances and energies, per Mn, are from rougher runs with fewer k-points, on the structure relaxed from parallel spins. With the two compared states relaxed and with the full k-points, this state lies 34 meV per Mn below parallel spins."]}}